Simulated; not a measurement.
{"formula": "ErPaV2O8", "space_group": "I-4", "property": "relaxed structure and formation energy", "method": {"name": "r²SCAN", "program": "Our DFT code, and our DFT code for spin–orbit coupling", "known_error": "On compounds of Pa to Cm in our tests, with or without rVV10, it missed over 50 measured formation enthalpies by 0.07 to 0.08 eV per atom and 147 volumes by 2.2% on average. Its competing phases and elements may have used any of our builds. Put on one zero, their energies agreed within 0.13 meV per atom in nine of ten, but about one magnetic run in fifty ended in another state."}, "notes": ["A learned potential took the relaxation's first steps, and DFT finished it. No distortion of lower symmetry was looked for, except any that an order of spins or orbitals brings, so the crystal may be unstable against one.", "The values with spin–orbit coupling rest on a further run, with no atom moved and the spins started along c. All the others leave it out. With Pa to Cm we haven't tested the coupling's effect on the formation energy against measurement, and it can differ much between functionals and between programs.", "The hull is built from a list of measured and predicted phases of these elements, in the same method. Most of those were relaxed by a learned potential and then loosely by DFT, which in a few left the potential's cell as it was.", "A label such as V1 counts that element's sites, in the structure's order.", "Our list of phases has no other structure of this formula, so none was compared.", "Few compounds of Pa have been made, so a missing competing phase is likelier than usual.", "Er is calculated as trivalent, with its 4f electrons held in the core, so their moment and levels are left out. Its PAW file is pslibrary's, regenerated with an added f projector that was set by agreement with VASP.", "Protactinium has no stable isotope, so this crystal is radioactive.", "r²SCAN can choose the wrong magnetic order, or give one to a crystal that really has none."], "caution": "Some of these results are doubtful; see the notes after them.", "structure": {"cell": {"a": 5.077, "c": 10.908}, "sites": [["Er", "2a", 0, 0, 0], ["Pa", "2c", 0, 0.5, 0.25], ["V", "2b", 0, 0, 0.5], ["V", "2d", 0, 0.5, 0.75], ["O", "8g", 0.1636, 0.2595, 0.4172], ["O", "8g", 0.1658, 0.7631, 0.8296]], "relaxed_in": "r²SCAN", "before_relaxation": {"source": "a calculated one from the Alexandria database", "space_group": "I-4", "cell": {"a": 5.143, "c": 10.987}, "sites": [["Er", "2a", 0, 0, 0], ["Pa", "2c", 0, 0.5, 0.25], ["V", "2b", 0, 0, 0.5], ["V", "2d", 0, 0.5, 0.75], ["O", "8g", 0.1676, 0.2613, 0.4157], ["O", "8g", 0.172, 0.7643, 0.8302]]}}, "values": {"formation_energy_eV_per_atom": -3.288, "energy_above_hull_meV_per_atom": 60, "band_gap_eV": 0.29, "gap_is_direct": false, "least_direct_gap_eV": 0.36, "density_g_per_cm3": 7.42, "volume_Å3_per_atom": 11.72, "magnetic_order_without_4f_moments": "ferromagnetic", "kind_of_order_is_decided_in_this_method": true, "net_moment_without_4f_moments_μB_per_formula_unit": 2.0, "formation_energy_with_spin_orbit_eV_per_atom": -3.296, "band_gap_with_spin_orbit_eV": 0.32, "dimensions_of_bonding": 3, "is_polar": false, "nearest_neighbours_Å": {"V–O": 1.8, "Pa–O": 2.25, "Er–O": 2.29}, "neighbours": {"Er": "8 O (4 at 2.29 and 4 at 2.37 Å) [ErO₈ triangular dodecahedron]", "Pa": "8 O (4 at 2.25 and 4 at 2.35 Å) [PaO₈ triangular dodecahedron]", "V1": "4 O at 1.80 Å [VO₄ tetrahedron, angles 105 to 120°]", "V2": "4 O at 1.80 Å [VO₄ tetrahedron, angles 103 to 122°]", "O1": "1 V at 1.80 Å, 1 Er at 2.29 Å and 1 Pa at 2.35 Å", "O2": "1 V at 1.80 Å, 1 Pa at 2.25 Å and 1 Er at 2.37 Å"}, "shortest_distances_of_other_pairs_Å": {"Er–V": 3.59, "Pa–V": 3.59, "Er–Pa": 3.73, "V–V": 3.73}, "lowest_mixture_of_other_formulas": [{"formula": "V5O9", "space_group": "P-1", "share_of_atoms": 0.333, "formation_energy_eV_per_atom": -2.67}, {"formula": "ErVO4", "space_group": "I4_1/amd", "share_of_atoms": 0.286, "formation_energy_eV_per_atom": -3.319, "structure_is_from": "the Materials Project"}, {"formula": "ErPaO4", "space_group": "P4/mmm", "share_of_atoms": 0.214, "formation_energy_eV_per_atom": -4.05, "structure_is_from": "the Materials Project"}, {"formula": "Pa2O5", "space_group": "R-3m", "share_of_atoms": 0.167, "formation_energy_eV_per_atom": -3.848, "structure_is_from": "our own calculations"}], "energy_above_that_mixture_meV_per_atom": 60}, "notes_on_the_results": {"notes": ["Through its 8 O, Er shares edges with 4 Pa, and corners with 8 V. Through its 8 O, Pa shares edges with 4 Er, and corners with 8 V. Through its 4 O, each V shares corners with 4 Er and 4 Pa.", "The formation energy is relative to hcp Er (with weak ferromagnetic 5d moments in r²SCAN; another order or stacking of that metal may lie slightly lower), tetragonal Pa, bcc V and O₂ molecules.", "Formation energies here have false steps from one lanthanide to the next. In our tests against measurement, and relative to La₂O₃, the sesquioxides in plain r²SCAN are bound too weakly by 0.4 eV for each Pr, 0.25 for Nd and 0.1 for Sm, and too strongly for Tb to Tm. The steps are smaller in alloys. The energy above the hull mostly cancels these steps. These calculations overstate the lanthanides' contraction. In our r²SCAN tests against measured cells, insulators' volumes were typically 2% too large with Pr or Nd and 1 to 2% too small with Dy to Tm, against 0.5% too large with Y, La or Lu.", "The band gap is indirect, from Γ to a point near k = (0, 0, 0.78). Both edges of the gap belong to the majority spin. The least direct gap within one spin lies at Γ. Here k is in the reciprocal axes of the conventional cell.", "Spin–orbit coupling changes the gap by at most a third, and on average narrows the direct gaps by under a third of the least one, so the bands are taken not to be inverted by it.", "The earlier builds can't add it with PAW files that hold 4f electrons in the core. The two runs' gaps are 0.32 eV with the coupling and 0.32 eV without it. The gap with the coupling is given as it stands, so its difference from the ground state's own gap includes the change of PAW data.", "Without a U, the gap in r²SCAN of a compound with moments on an open d shell can be several times too narrow."]}, "run_times": {"relaxation_and_ground_state": ["The learned potential PET-OMat, first guess at the structure, which DFT may not use (12 atoms): 8 s on 4 vCPUs (Intel Xeon).", "Our DFT code, r²SCAN single point, 5 runs (12 atoms): from 13 s (128 k-points, light settings) to 57 s (256 k-points, spin-polarised) on 4 vCPUs (Intel Xeon), summing to 2.1 min.", "Our DFT code, r²SCAN single point, 7 runs (spin-polarised): from 22 s to 2.1 min (both of those: 24 atoms, 64 k-points, light settings) on 16 vCPUs, summing to 6.0 min.", "Our DFT code, r²SCAN relaxation (12 atoms, 128 k-points, spin-polarised, 6 steps): 7 s on 16 vCPUs (AMD EPYC).", "Our DFT code, r²SCAN single point with band energies (12 atoms, 256 k-points, bands at 145 k-points, spin-polarised): 23 s on 16 vCPUs (Intel Xeon).", "Our DFT code, r²SCAN single point with band energies (12 atoms, 256 k-points, bands at 9 k-points, spin-polarised): 56 s on 4 vCPUs (Intel Xeon).", "Our DFT code, r²SCAN single point with band energies (12 atoms, 75 k-points, bands at 17 k-points, spin-polarised): 31 s on 4 vCPUs (Intel Xeon).", "Our DFT code, r²SCAN+SOC single point with band energies (12 atoms, 75 k-points, bands at 17 k-points, with a search for the band edges over many further k-points): 3.9 min on 4 vCPUs (Intel Xeon).", "Together these used 2.2 vCPU-hours."]}}